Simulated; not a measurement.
{"formula": "Sr2InTaO6", "space_group": "C2/m", "property": "elastic stiffness", "method": {"name": "r²SCAN, from the stresses under strains of about 1% with the atoms relaxed, at 0 K", "program": "dft", "known_error": "In our tests of r²SCAN on semiconductors and insulators without moments, the bulk modulus was typically 6% from the measured one (167 crystals), and the shear modulus 4%, mostly too high (57)."}, "notes": ["The constants are the independent ones, in Voigt's notation, with x along a and y in the plane of a and b.", "The first three moduli are a polycrystal's, as Hill's means of Reuss's and Voigt's bounds, and they give the sound speeds and the Debye temperature. The hydrostatic bulk modulus is a single crystal's, in the limit of zero pressure. The minimum conductivity is Cahill's estimate of what vibrations alone would carry in the same solid fully disordered, at high temperature, and isn't the crystal's.", "An elastically stable crystal can still have unstable vibrations.", "The values leave out spin–orbit coupling.", "The remaining notes are on the crystal's structure and ground state.", "In a wide-gap oxide of Ti, V, Nb, Ta, Mo or W, the gap in r²SCAN is typically 0 to 15% below the measured edge of absorption, by our tests."], "values": {"bulk_modulus_GPa": 162, "shear_modulus_GPa": 71.9, "young_modulus_GPa": 188, "poisson_ratio": 0.31, "elastically_stable": true, "elastic_constants_GPa": {"C11": 277, "C12": 91.5, "C13": 118, "C22": 270, "C23": 111, "C33": 279, "C44": 55.3, "C55": 85.4, "C66": 58.5, "C15": -2.8, "C25": -10.1, "C35": -14.9, "C46": 2.0}, "density_g_per_cm3": 7.0, "hydrostatic_bulk_modulus_GPa": 161, "bulk_modulus_bounds_GPa": [161, 163], "shear_modulus_bounds_GPa": [70.3, 73.6], "universal_anisotropy_index": 0.24, "bulk_over_shear_modulus": 2.25, "young_moduli_along_x_y_z_GPa": [218, 217, 206], "linear_compressibilities_along_x_y_z_per_TPa": [2.08, 2.27, 1.84], "longitudinal_sound_speed_km_per_s": 6.07, "transverse_sound_speed_km_per_s": 3.21, "mean_sound_speed_km_per_s": 3.58, "debye_temperature_K": 449, "minimum_lattice_thermal_conductivity_W_per_m_K": 1.2}, "structure": {"cell": {"a": 9.922, "b": 5.746, "c": 5.784, "beta": 125.37}, "sites": [["Sr", "4i", 0.2495, 0, 0.7411], ["In", "2a", 0, 0, 0], ["Ta", "2d", 0, 0.5, 0.5], ["O", "4i", 0.261, 0, 0.1849], ["O", "8j", 0.0415, 0.2585, 0.3029]], "relaxed_in": "r²SCAN", "starting_structure": "a calculated one from the Materials Project"}, "ground_state": {"method": "r²SCAN", "program": "dft", "energy_above_hull_meV_per_atom": 0, "magnetic_order": "none"}, "run_times": {"this_property": ["r²SCAN relaxation in a fixed cell for the elastic constants, 9 runs (10 atoms, 5×5×5 k-mesh): from 10 s (4 steps) to 35 s (6 steps) on 16 vCPUs, summing to 2.9 min."]}}